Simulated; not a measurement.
{"formula": "NbPtCu", "space_group": "P-6m2", "property": "orbital make-up of the electronic states", "method": {"name": "r²SCAN, with Löwdin's projections of the states", "program": "our DFT code", "known_error": "In our tests on 61 crystals, our DFT code and VASP agreed within 0.05 eV on a centre and 1 point on a share nine times in ten, but another choice of orbitals often changes a share by 10 to 60% of itself, and typically moves a centre by 0.1 eV, or by 0.3 for an early metal's d and 0.7 for a metal's p."}, "notes": ["Our DFT code projects the states on free atoms' orbitals, made orthogonal by Löwdin's method, and our own script averages over energy, so counts and shares are approximate.", "A shell's centre is the mean energy of the middle 80% of its filled states, over all its element's atoms, and its marks are the means around their 10% and 90% points. Its count includes its share of the bonds, so a formally empty shell has one too.", "Energies are from the Fermi level, and states are counted down to −12 eV, or −17 for Nb 4d. A shell may have gaps between its marks, so its centre is a mean and needn't be a level. Weight in a distant band can pull a mark far out, and the centre too.", "Densities of states are of both spins, and are converged to about 5%, except beside narrow peaks and in dips. Those at the Fermi level are averaged over about 0.1 eV, so beside a steep edge they take in its tail.", "The rest of the states lies in shells that aren't named, such as most elements' outer s, or in no orbital, as between the atoms. Most metals' empty p shells aren't projected on, so their neighbours' counts and shares take in part of that weight.", "These states are calculated without spin–orbit coupling, which would split Pt 5d."], "values": {"filled_shells": {"Nb 4d": {"electrons_per_atom": 4.3, "centre_eV": -2.45, "lower_mark_eV": -5.6, "upper_mark_eV": -0.3}, "Pt 5d": {"electrons_per_atom": 8.9, "centre_eV": -3.86, "lower_mark_eV": -5.6, "upper_mark_eV": -1.5}, "Cu 3d": {"electrons_per_atom": 9.7, "centre_eV": -2.93, "lower_mark_eV": -4.6, "upper_mark_eV": -1.6}}, "states_at_the_fermi_level_per_eV_per_atom": 0.65, "mean_states_per_eV_per_atom_in_ranges_from_the_fermi_level": {"−1.5 to 0 eV": 0.91, "−0.3 to 0 eV": 0.73, "0 to 0.3 eV": 0.52, "0 to 1.5 eV": 0.41}, "shares_at_the_fermi_level_percent": {"Nb 4d": 58, "Pt 5d": 18, "Cu 3d": 5, "the rest": 20}, "states_at_the_fermi_level_per_eV_per_atom_of_its_element": {"Nb 4d": 1.12, "Pt 5d": 0.34, "Cu 3d": 0.11}}, "structure": {"cell": {"a": 4.346, "c": 2.72}, "sites": [["Nb", "1a", 0, 0, 0], ["Pt", "1d", "1/3", "2/3", 0.5], ["Cu", "1f", "2/3", "1/3", 0.5]], "relaxed_in": "r²SCAN", "starting_structure": "a calculated one from the Alexandria database"}, "ground_state": {"method": "r²SCAN", "program": "our DFT code", "energy_above_hull_meV_per_atom": 47, "magnetic_order": "none"}, "notes_on_the_results": {"notes": ["Within 1.5 eV of the Fermi level the density of states, per eV and atom and averaged over about 0.1 eV, is highest (1.36) at −1.30 eV. Within 1.5 eV of the Fermi level it is lowest (0.30) at +0.50 eV."]}, "run_times": {"this_property": ["Our DFT code, r²SCAN single point with density of states (3 atoms, 1,300 k-points, 7,776-point k-mesh for the density of states): 24 s on 4 vCPUs (AMD EPYC)."]}}